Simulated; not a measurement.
{"fragment": "AlH(CH2CHCH2)", "formula": "AlC3H6", "face": "IrAl(110)", "about": "Part of a network of reactions for the thermal atomic layer deposition of IrAl on itself. The slab was cut from the crystal at rev-vdW-DF2's lattice (a = 3.006 Å), and is 6.5 Å thick, with its lowest 50% of atoms held and Al and Ir outermost. In rev-vdW-DF2 it had the lowest surface energy, by only 1 to 3%, of 8 endings of 5 low-index faces that aren't polar, each in its smallest cell, at chemical potentials midway between those of the film's equilibria with its two neighbouring solids. In rev-vdW-DF2's tests of this slab with Cl, CO and an adatom, a finer k-mesh than the energies' moved an energy of adsorption by up to 0.04 eV (2.2%), a wider cell (where the site was the same) by 0.02 eV (1.0%), and more held layers by 0.08 eV (4.1%), where the percentages are of those energies' mean size.", "method": "Plane-wave PAW DFT. rev-vdW-DF2 made the structures and vibrations, from starts that learned potentials proposed, and r²SCAN+rVV10, optB88-vdW and RPBE are single points on those structures. optB88-vdW is close kin to rev-vdW-DF2, so their agreement shows little, and RPBE has no dispersion, so it binds large fragments too weakly. A star marks what is adsorbed. Each fragment is alone in its cell on a clean face, where a film that grows is crowded and rough. Energies are electronic, with no zero-point energy unless they say so. The slab is Al32Ir32, with its lowest 32 atoms held, in a cell of 1.02 nm² by 25 Å, with a dipole correction. Its k-mesh is 2×2 shifted for structures and 3×3 for energies, which are extrapolated from a Gaussian smearing of 0.2 eV. Each energy had a search for lower electronic states. rev-vdW-DF2's also tested for a magnet, and the other methods have spin only where it found one. Free molecules and solids were relaxed in rev-vdW-DF2 too, in cells and meshes of their own, and each method has one cutoff for them and the slab. Atoms count as bonded within 1.22 times the sum of their covalent radii plus 0.1 Å, and hollows of different stacking aren't told apart. Wavenumbers are with the slab held still, so by the reduced mass the stretch of a bond to one of its atoms is too low, by up to about half where that atom is much the lighter.", "search": "The learned potential PET-MAD relaxed 112 starts, which were made by docking it at random sites. It then tried 64 changes to the lowest. Another learned potential relaxed 144 more starts. DFT relaxed 6 of the proposed structures. Its state came from none of those searches' starts, but from a second search or a saddle's descent.", "known_errors": ["Against 9 binding energies of H, O and small molecules on Ru, Rh and Ir, derived from measurements, the mean absolute error was 0.33 eV (29% of the mean size) in rev-vdW-DF2, 0.49 (43%) in r²SCAN+rVV10, 0.33 (29%) in optB88-vdW and 0.29 (25%) in RPBE. In rev-vdW-DF2, all of them were too strong. RPBE's error is mostly that of NH₃ and two alkanes, which it binds too weakly or not at all. In rev-vdW-DF2, 7 differences between them of over 0.2 eV (0.61 on average) were 25% off, and 100% had the right sign. So rev-vdW-DF2 missed our pass mark (0.2 eV and 25%, with differences under 50% off and 85% right in sign). Trends between faces are barely tested. No measured case had a halogen, a precursor or a large ligand, or was on Mo or a compound.", "In all 26 whole reactions that were checked against tabulated enthalpies (of metal halides, carbonyls and RuO₄), all four methods put the way from the gaseous precursor to the film too far uphill, by a mean 1.6 to 1.9 eV a molecule (47% to 57% of the mean size). Their spread doesn't show this error, and how it's shared among the steps is unknown.", "A random 75 early fragments were searched again, about three times as hard and from another seed. In rev-vdW-DF2 that found a state over 0.1 eV lower (3% of a mean formation energy) in 6 of them, by at most 0.8 eV. The larger ones among them had had about 50 to 65 starts on PET-MAD, where later ones have 112."], "first_starts_that_became_something_else_on_PET-MAD": {"Al(CH2CHCH2)* + H*": 56, "Al* + CH2CHCH2* + H*": 1, "AlH* + CH2CHCH2*": 1}, "formation_energy_eV": {"reaction": "Al(solid) + 3 CH4(g) → AlH(CH2CHCH2)* + 3 H2(g)", "rev-vdW-DF2": 0.77, "r²SCAN+rVV10": 0.73, "optB88-vdW": 0.81, "RPBE": 2.07, "range": "1.34 eV, 122% of their mean size (0.08 eV without RPBE)", "signs": "agree"}, "in_rev-vdW-DF2": {"bonded": "Al to 1 Al and 2 Ir; C to 1 Ir (×2); H to 1 Ir", "bonds_to_the_slab_Å": {"Al1–Ir(s)": [2.42, 2.53], "Al1–Al(s)": [2.61], "C5–Ir(s)": [2.32], "C7–Ir(s)": [2.19], "H10–Ir(s)": [1.65]}, "own_bonds_Å": {"Al1–C2": 2.04, "C2–C5": 1.53, "C5–C7": 1.44, "Al1–H10": 2.01}, "bader_charge_e": 0.76, "bader_charges_e": {"Al1": 1.83, "C2": -0.64, "C5": -0.1, "C7": -0.12}, "work_function_eV": {"clean": 5.22, "with_it": 4.25}, "d_band_centre_of_the_bonded_atoms_when_clean_eV": -1.69, "largest_move_of_a_slab_atom_Å": 0.32, "wavenumbers_cm-1": "118 139 148 192 231 247 304 345 367 451 583 611 702 783 872 933 987 1032 1066 1155 1184 1316 1364 1418 1883 2892 2942 2962 2992 3067", "poses_and_their_eV_above_it_on_the_structures_mesh": [["Al to 2 Al and 2 Ir; H to 1 Ir", -0.03], ["Al to 1 Al and 2 Ir; C to 1 Ir (×2); H to 1 Ir", 0.0], ["Al to 2 Al and 2 Ir; C to 1 Al; C to 1 Ir (×2)", 0.2], ["Al to 2 Al and 2 Ir; C to 1 Ir", 0.33]], "structure_Å": "Al1 0.00 0.00 1.75; C2 -1.21 1.35 2.69; H3 -0.89 1.47 3.74; H4 -2.22 0.90 2.71; C5 -1.26 2.75 2.09; H6 -0.33 3.31 2.26; C7 -2.45 3.56 2.11; H8 -2.34 4.60 2.42; H9 -3.37 3.08 2.47; H10 1.45 1.37 1.50; Al(s) -1.34 0.91 -0.30; Ir(s) 1.45 0.94 -0.10; Ir(s) -0.34 -1.50 -0.12; Ir(s) -2.04 3.32 -0.03"}, "run_times": ["a search for a fragment's poses with the learned potential PET-MAD (74 atoms): 395 s on 16 vCPUs (AMD EPYC).", "relaxations with a learned potential, and not DFT (74 atoms): 29 s on one shared H100.", "rev-vdW-DF2 relaxation of a slab, 7 runs (64 to 74 atoms): 18 to 391 s each on 16 vCPUs (AMD EPYC, Intel Xeon).", "rev-vdW-DF2 single point on a slab, with a search for lower electronic states, 4 runs (64 to 74 atoms): 13 to 204 s each on 16 vCPUs (AMD EPYC, Intel Xeon).", "r²SCAN+rVV10 single point on a slab, with a search for lower electronic states, 2 runs (64 to 74 atoms): 79 to 379 s each on 16 vCPUs (AMD EPYC, Intel Xeon).", "optB88-vdW single point on a slab, with a search for lower electronic states, 2 runs (64 to 74 atoms): 30 to 113 s each on 16 vCPUs (AMD EPYC, Intel Xeon).", "RPBE single point on a slab, with a search for lower electronic states, 2 runs (64 to 74 atoms): 19 to 91 s each on 16 vCPUs (AMD EPYC, Intel Xeon).", "rev-vdW-DF2 force constants of an adsorbate by finite differences in the DFT code, 2 runs (74 atoms): 414 to 489 s each on 16 vCPUs (Intel Xeon)."]}